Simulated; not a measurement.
{"formula": "SrBiSb2", "space_group": "P4/mmm", "property": "orbital make-up of the electronic states", "method": {"name": "r²SCAN+rVV10, with Löwdin's projections of the states", "program": "our DFT code", "known_error": "In our tests on 61 crystals, our DFT code and VASP agreed within 0.05 eV on a centre and 1 point on a share nine times in ten, but another choice of orbitals often changes a share by 10 to 60% of itself, and typically moves a centre by 0.1 eV, or by 0.3 for an early metal's d and 0.7 for a metal's p."}, "notes": ["Our DFT code projects the states on free atoms' orbitals, made orthogonal by Löwdin's method, and our own script averages over energy, so counts and shares are approximate.", "A shell's centre is the mean energy of the middle 80% of its filled states, over all its element's atoms, and its marks are the means around their 10% and 90% points. Its count includes its share of the bonds, so a formally empty shell has one too.", "Energies are from the Fermi level, and states are counted down to −17 eV. A shell may have gaps between its marks, so its centre is a mean and needn't be a level. Weight in a distant band can pull a mark far out, and the centre too.", "Densities of states are of both spins, and are converged to about 5%, except beside narrow peaks and in dips. Those at the Fermi level are averaged over about 0.1 eV, so beside a steep edge they take in its tail.", "The rest of the states lies in shells that aren't named, such as most elements' outer s, or in no orbital, as between the atoms. Most metals' empty p shells aren't projected on, so their neighbours' counts and shares take in part of that weight.", "The empty d shell of Sr is projected on for the shares, and not for the counts.", "The d shell of Sr is wide enough to take in part of the neighbours' states, so its weight at the Fermi level can be too high.", "These states are calculated without spin–orbit coupling, which would split Bi 6p and Sb 5p."], "values": {"filled_shells": {"Bi 6s": {"electrons_per_atom": 1.9, "centre_eV": -10.98, "lower_mark_eV": -12.1, "upper_mark_eV": -6.0}, "Bi 6p": {"electrons_per_atom": 3.3, "centre_eV": -2.75, "lower_mark_eV": -6.6, "upper_mark_eV": -0.5}, "Sb 5s": {"electrons_per_atom": 1.9, "centre_eV": -8.96, "lower_mark_eV": -10.5, "upper_mark_eV": -4.7}, "Sb 5p": {"electrons_per_atom": 3.6, "centre_eV": -2.53, "lower_mark_eV": -5.3, "upper_mark_eV": -0.6}}, "states_at_the_fermi_level_per_eV_per_atom": 0.49, "mean_states_per_eV_per_atom_in_ranges_from_the_fermi_level": {"−1.5 to 0 eV": 0.54, "−0.3 to 0 eV": 0.56, "0 to 0.3 eV": 0.47, "0 to 1.5 eV": 0.46}, "shares_at_the_fermi_level_percent": {"Sb 5p": 52, "Bi 6p": 26, "Sr 4d": 12, "Sb 5s": 5, "Bi 6s": 2, "the rest": 4}, "states_at_the_fermi_level_per_eV_per_atom_of_its_element": {"Sr 4d": 0.23, "Bi 6s": 0.034, "Bi 6p": 0.51, "Sb 5s": 0.048, "Sb 5p": 0.5}}, "structure": {"cell": {"a": 5.056, "c": 4.648}, "sites": [["Sr", "1a", 0, 0, 0], ["Bi", "1c", 0.5, 0.5, 0], ["Sb", "2e", 0, 0.5, 0.5]], "relaxed_in": "r²SCAN+rVV10", "starting_structure": "a calculated one from the Alexandria database"}, "ground_state": {"method": "r²SCAN+rVV10", "program": "our DFT code", "energy_above_hull_meV_per_atom": 129, "magnetic_order": "none"}, "notes_on_the_results": {"notes": ["Within 1.5 eV of the Fermi level the density of states, per eV and atom and averaged over about 0.1 eV, is highest (0.74) at −1.00 eV. Within 1.5 eV of the Fermi level it is lowest (0.20) at −1.45 eV."]}, "run_times": {"this_property": ["Our DFT code, r²SCAN+rVV10 single point with density of states, 2 runs (4 atoms, 392 k-points, 2,366-point k-mesh for the density of states): 17 to 20 s each on 4 vCPUs (AMD EPYC).", "Of these, the runs added for the analysis of the shells (methods run: r²SCAN+rVV10) used 80 vCPU-seconds.", "Of these, the runs added for the analysis of the Fermi level (methods run: r²SCAN+rVV10) used 68 vCPU-seconds.", "A calculation may also rest on runs that weren't added for it."]}}